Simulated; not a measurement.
{"formula": "Ca3Al3TaSi2O14", "space_group": "P321", "property": "surface energy and band edges", "of": {"face": "(1 0 -1 1)", "terminations": ["half a plane of O, with Al at 0.10 Å beneath it as cut", "half a plane of O, with Ca at 0.18 Å beneath it as cut"]}, "method": {"name": "r²SCAN on a slab", "program": "dft"}, "notes": ["The cut leaves half of one plane on each side, and a face that ends in a whole plane can have very different values.", "The cut breaks 11.7 Ca–O (2.40 to 2.84 Å), 4.4 Al–O (1.76 Å) and 1.5 Si–O (1.64 Å) bonds per nm², for the two new faces together.", "The slab's two sides differ, so its energy and stress are their means, and any pair of numbers is in the order of the terminations.", "The slab is bare and stoichiometric. A learned potential (PET-OMat) chose its cut.", "The values leave out spin–orbit coupling.", "The remaining notes are on the crystal's structure and ground state.", "In a wide-gap oxide of Ti, V, Nb, Ta, Mo or W, the gap in r²SCAN is typically 0 to 15% below the measured edge of absorption, by our tests."], "caution": "Some of these results are doubtful; see the notes after them.", "structure": {"cell": {"a": 8.019, "c": 4.909}, "sites": [["Ca", "3e", 0.4231, 0, 0], ["Al", "3f", 0.7428, 0, 0.5], ["Ta", "1a", 0, 0, 0], ["Si", "2d", "1/3", "2/3", 0.4559], ["O", "2d", "1/3", "2/3", 0.7814], ["O", "6g", 0.0917, 0.2269, 0.7586], ["O", "6g", 0.1551, 0.6834, 0.3198]], "relaxed_in": "r²SCAN", "starting_structure": "a calculated one from the Materials Cloud three-dimensional crystals database, as copied in the data set Massive Atomic Diversity", "slab": {"atoms": 115, "thickness_A": 20.0, "surface_cell": {"a": 8.02, "b": 9.4, "gamma": 115.2}}}, "values": {"mean_surface_energy_J_per_m2": null, "ionisation_energy_eV": null, "electron_affinity_eV": null}, "ground_state": {"method": "r²SCAN", "program": "dft", "energy_above_hull_meV_per_atom": 13, "magnetic_order": "none"}, "notes_on_the_results": {"notes": ["As cut, the slab has an electric field inside, from a polar cut or from charge that passes between its sides, and it wasn't relaxed. Another termination of this face needn't have one. Such a field tilts a slab's levels, and makes its energy depend on its thickness. So its figures are unreliable, and none is given as a value."], "on_the_method": {"known_error": "None applies, since it gives no value."}}, "run_times": {"this_property": ["The learned potential PET-OMat, first guess at the structure, which DFT may not use (23 atoms): 13 s on 4 vCPUs (AMD EPYC).", "The learned potential PET-OMat, screening and relaxations of candidate slabs, 5 runs (at most 128 atoms): from 90 s (1 face) to 14 min (13 faces) on 16 vCPUs, summing to 25 min.", "r²SCAN relaxation in a fixed cell, 2 runs (8 k-points, cell with vacuum): 31 s (46 atoms, 7 steps) and 32 s (69 atoms, 6 steps) on 16 vCPUs (AMD EPYC).", "r²SCAN single point, 16 runs: from 22 s (46 atoms, 15 k-points, cell with vacuum) to 5.5 min (115 atoms, 42 k-points, cell with vacuum) on 16 vCPUs (AMD EPYC), summing to 33 min.", "r²SCAN single point, 6 runs: from 13 s (23 atoms, 45 k-points) to 39 s (46 atoms, 6 k-points, cell with vacuum) on 4 vCPUs (AMD EPYC), summing to 2.4 min.", "r²SCAN single point with band energies (69 atoms, 15 k-points, bands at 22 k-points, cell with vacuum): 75 s on 16 vCPUs (AMD EPYC).", "r²SCAN single point with band energies, 2 runs (23 atoms, 36 k-points, bands at 1 k-point): 14 s each on 4 vCPUs (AMD EPYC).", "HSE06 single point with band energies (23 atoms, 36 k-points, bands at 4 k-points): 42 s on 16 vCPUs (AMD EPYC).", "HSE06 single point (46 atoms, 6 k-points, cell with vacuum): 55 s on 16 vCPUs (AMD EPYC).", "Together these used 17 vCPU-hours.", "These runs were for 6 cuts of its faces together."]}}